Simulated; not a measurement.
{"layers_of": "MoCp", "formula": "MoC5H5", "series": "Only the coverage changes.", "abbreviations": {"Cp": "cyclopentadienyl, C5H5"}, "face": "Mo(111)", "about": "Part of a network of reactions for the thermal atomic layer deposition of Mo on itself. The slab was cut from the crystal at rev-vdW-DF2's lattice (a = 3.149 Å), and is 9.7 Å thick, with its lowest 50% of atoms held. In rev-vdW-DF2 its surface energy is 8% above that of the lowest face that was tried, (110). In rev-vdW-DF2's tests of this slab with Cl, CO and an adatom, a finer k-mesh than the energies' moved an energy of adsorption by up to 0.03 eV (1.5%), a wider cell (where the site was the same) by 0.010 eV (0.6%), and more held layers by 0.06 eV (3.7%), where the percentages are of those energies' mean size.", "method": "Plane-wave PAW DFT in our DFT code. rev-vdW-DF2 made the structures and vibrations, from starts that learned potentials proposed, and r²SCAN+rVV10, optB88-vdW and RPBE are single points on those structures. optB88-vdW is close kin to rev-vdW-DF2, so their agreement shows little. RPBE has no dispersion, so it binds large fragments too weakly, to the slab and to each other. A star marks what is adsorbed. Energies are electronic, with no zero-point energy unless they say so. PET-MAD ran with D3 dispersion. The slab is Mo84, with its lowest 42 atoms held, in a cell of 1.20 nm² by 30 Å, with a dipole correction. Its k-mesh is 2×2 shifted for structures and 3×3 shifted for energies, which are extrapolated from a Gaussian smearing of 0.2 eV. Each energy had a search for lower electronic states. rev-vdW-DF2's also tested for a magnet, and the other methods have spin only where it found one. Each layer is the lowest that was found with every copy whole and touching the slab, and with no atom of the slab over about 1.8 Å from its site. It has to repeat with the cell, so an order that doesn't fit is missed. Copies may not come within bonding distance, of about 1.25 single bonds, except by metal, Si or B atoms, or as bare P. Nothing here tests a layer against breaking up, or against a compound of the film. The cell holds only a few copies, and some counts can't pack evenly in it. So where the binding jumps, and by how much, depends on the cell as well as on the ligand. ", "known_errors": ["Against 9 binding energies of H, O and small molecules on Ru, Rh and Ir, derived from measurements, the mean absolute error was 0.33 eV (29% of the mean size) in rev-vdW-DF2, 0.49 (43%) in r²SCAN+rVV10, 0.33 (29%) in optB88-vdW and 0.29 (25%) in RPBE. In rev-vdW-DF2, all of them were too strong. RPBE's error is mostly that of NH₃ and two alkanes, which it binds too weakly or not at all. In rev-vdW-DF2, 7 differences between them of over 0.2 eV (0.61 on average) were 25% off, and 100% had the right sign. So rev-vdW-DF2 missed our pass mark (0.2 eV and 25%, with differences under 50% off and 85% right in sign). Trends between faces are barely tested. No measured case had a halogen, a precursor or a large ligand, or was on Mo or a compound.", "Against the 7 densest layers seen in vacuum on Ru and Rh, the mean absolute error was 0.10 of a layer (17% of the mean size) in rev-vdW-DF2, 0.14 (23%) in r²SCAN+rVV10, 0.10 (17%) in optB88-vdW and 0.08 (14%) in RPBE. Ours end where one more molecule binds by under 30 kT, partly at assumed temperatures, and Cl's and Br's were 56% and 31% too dense in rev-vdW-DF2, though slow sticking may limit the measured ones. Against 2 measured falls of binding with coverage on Ru, the mean absolute error was 0.18 eV (41% of the mean size) in rev-vdW-DF2, 0.15 (34%) in r²SCAN+rVV10, 0.18 (40%) in optB88-vdW and 0.07 (16%) in RPBE. So rev-vdW-DF2 met our pass mark (20% in the layers, and 0.2 eV and 50% in the falls). No measured case was of a large ligand, or on Mo or a compound.", "For 42 random fragments and faces, a search twice as long from another seed differed by 0.010 eV a copy on average over 216 counts (4% of their mean change with coverage), and 0.24 at worst, where no atom of the slab had moved by over 0.8 Å. Where one had, it was 0.037 eV a copy on average over 69 counts (11% of their mean change with coverage), and 0.23 at worst.", "In 54 random cases with no spin in the narrower cells, VASP's r²SCAN+rVV10 gave the changes in a copy's mean energy with coverage within 0.011 eV of this program's on average (2.4% of their mean size), and 0.05 eV at worst."], "search": "At each count the learned potential PET-MAD began 64 to 96 relaxations, of ordered and random arrangements and of changes to the lowest. Another learned potential also ranked the lowest, with short anneals. DFT relaxed up to 4 of each count, and a lower one may exist.", "reaction": "Mo(solid) + 5 CH4(g) → Mo(Cp)* + 7.5 H2(g)", "how_to_read": "A further copy's energy is the mean for those added since the row before. Structures have z from the clean slab's highest atom, and leave out H. Distances between copies leave out H.", "clean_face_in_rev-vdW-DF2": {"sides_Å": [[11.78, 0.0], [-5.89, 10.2]], "repeats_of_its_smallest_cell": 7, "work_function_eV": 4.27, "highest_atoms_Å": "Mo 2.52 6.31 -1.44; Mo 5.88 3.40 -1.44; Mo 9.25 0.48 -1.44; Mo -1.69 4.86 -1.44; Mo 1.68 1.94 -1.44; Mo -0.85 9.23 -1.44; Mo 6.72 7.77 -1.44; Mo -0.01 6.80 -0.72; Mo 3.36 3.88 -0.72; Mo 6.73 0.97 -0.72; Mo 7.57 5.34 -0.72; Mo -0.85 2.43 -0.72; Mo -3.37 9.71 -0.72; Mo 4.20 8.26 -0.72; Mo 1.67 8.74 0.00; Mo 5.04 5.83 0.00; Mo 8.41 2.91 0.00; Mo -2.53 7.28 0.00; Mo 0.83 4.37 0.00; Mo 4.20 1.45 0.00; Mo -0.01 0.00 0.00"}, "layers": [{"copies": 1, "per_nm²": 0.8, "each_further_copy_eV": {"rev-vdW-DF2": 3.32, "r²SCAN+rVV10": 3.8, "optB88-vdW": 3.34, "RPBE": 4.63, "range": "1.31 eV, 35% of their mean size (0.48 eV without RPBE)", "signs": "agree"}, "in_rev-vdW-DF2": {"copies_by_their_bonds": {"Mo to 7 Mo": 1}, "bonds_to_the_slab_Å": {"Mo–Mo": "2.57 to 3.08"}, "mean_bader_charge_e": -0.09, "work_function_eV": 3.96, "largest_move_of_a_slab_atom_Å": 0.14, "structure_Å": "Mo 3.36 10.68 0.99; C 4.55 10.94 3.01; C 3.99 9.63 3.01; C 2.56 9.76 3.00; C 2.25 11.15 3.02; C 3.48 11.88 3.02"}}, {"copies": 2, "per_nm²": 1.7, "each_further_copy_eV": {"rev-vdW-DF2": 3.49, "r²SCAN+rVV10": 3.97, "optB88-vdW": 3.48, "RPBE": 5.03, "range": "1.55 eV, 39% of their mean size (0.49 eV without RPBE)", "signs": "agree"}, "mean_of_all_copies_eV": {"rev-vdW-DF2": 3.4, "r²SCAN+rVV10": 3.89, "optB88-vdW": 3.41, "RPBE": 4.83}, "in_rev-vdW-DF2": {"copies_by_their_bonds": {"Mo to 7 Mo": 2}, "bonds_to_the_slab_Å": {"Mo–Mo": "2.59 to 3.15"}, "to_the_nearest_other_copy_Å": "3.41", "mean_bader_charge_e": -0.14, "work_function_eV": 3.8, "largest_move_of_a_slab_atom_Å": 0.15, "structure_Å": "Mo 3.33 10.58 1.02; C 4.10 9.35 2.88; C 2.70 9.09 2.72; C 2.00 10.32 2.97; C 2.97 11.33 3.24; C 4.27 10.73 3.20; Mo -1.67 4.96 1.02; C -2.46 6.14 2.90; C -1.06 6.40 2.81; C -0.36 5.16 2.97; C -1.34 4.14 3.21; C -2.63 4.74 3.15"}}, {"copies": 3, "per_nm²": 2.5, "each_further_copy_eV": {"rev-vdW-DF2": 3.8, "r²SCAN+rVV10": 4.35, "optB88-vdW": 3.87, "RPBE": 5.76, "range": "1.96 eV, 44% of their mean size (0.55 eV without RPBE)", "signs": "agree"}, "mean_of_all_copies_eV": {"rev-vdW-DF2": 3.54, "r²SCAN+rVV10": 4.04, "optB88-vdW": 3.56, "RPBE": 5.14}, "in_rev-vdW-DF2": {"copies_by_their_bonds": {"Mo to 7 Mo": 2, "C to 1 Mo (×2); C to 2 Mo (×2); H to 1 Mo; Mo to 7 Mo": 1}, "bonds_to_the_slab_Å": {"C–Mo": "2.26 to 2.62", "H–Mo": "2.09", "Mo–Mo": "2.51 to 3.21"}, "to_the_nearest_other_copy_Å": "3.44 to 4.07", "mean_bader_charge_e": -0.38, "work_function_eV": 3.63, "largest_move_of_a_slab_atom_Å": 0.2, "structure_Å": "Mo 2.52 6.26 0.91; C -0.48 5.33 1.94; C -0.75 6.73 1.53; C 0.52 7.46 1.88; C 1.35 6.58 2.72; C 0.77 5.25 2.61; Mo 5.90 3.30 1.04; C 5.10 3.86 3.18; C 6.52 3.96 3.21; C 7.07 2.66 2.98; C 5.97 1.75 2.84; C 4.76 2.49 2.95; Mo 6.68 7.91 1.07; C 6.50 9.55 2.73; C 7.75 8.87 2.96; C 7.45 7.53 3.31; C 6.03 7.37 3.30; C 5.45 8.62 2.97"}}, {"copies": 4, "per_nm²": 3.3, "each_further_copy_eV": {"rev-vdW-DF2": 3.66, "r²SCAN+rVV10": 4.11, "optB88-vdW": 3.67, "RPBE": 5.84, "range": "2.18 eV, 50% of their mean size (0.45 eV without RPBE)", "signs": "agree"}, "mean_of_all_copies_eV": {"rev-vdW-DF2": 3.57, "r²SCAN+rVV10": 4.06, "optB88-vdW": 3.59, "RPBE": 5.31}, "in_rev-vdW-DF2": {"copies_by_their_bonds": {"Mo to 7 Mo": 2, "C to 1 Mo (×2); C to 2 Mo (×2); H to 1 Mo; Mo to 7 Mo": 1, "C to 1 Mo; Mo to 7 Mo": 1}, "bonds_to_the_slab_Å": {"C–Mo": "2.23 to 2.67", "H–Mo": "2.10", "Mo–Mo": "2.54 to 3.28"}, "to_the_nearest_other_copy_Å": "3.24 to 3.57", "mean_bader_charge_e": -0.36, "work_function_eV": 3.61, "largest_move_of_a_slab_atom_Å": 0.28, "structure_Å": "Mo 5.94 3.37 0.95; C 8.13 1.18 1.79; C 7.02 0.25 1.48; C 5.79 1.02 1.87; C 6.18 2.14 2.72; C 7.62 2.31 2.54; Mo 2.68 6.36 1.11; C 2.65 5.73 3.44; C 2.32 7.12 3.36; C 3.44 7.81 2.82; C 4.47 6.85 2.57; C 3.99 5.57 2.98; Mo -1.73 5.06 1.11; C -2.76 6.63 2.58; C -1.34 6.82 2.70; C -0.79 5.61 3.22; C -1.85 4.70 3.48; C -3.07 5.32 3.07; Mo 1.60 1.83 1.09; C 0.86 0.31 2.73; C 0.12 1.52 2.92; C 1.05 2.54 3.28; C 2.35 1.97 3.34; C 2.24 0.59 3.00"}}, {"copies": 5, "per_nm²": 4.2, "each_further_copy_eV": {"rev-vdW-DF2": 7.61, "r²SCAN+rVV10": 8.14, "optB88-vdW": 7.59, "RPBE": 9.84, "range": "2.25 eV, 27% of their mean size (0.55 eV without RPBE)", "signs": "agree"}, "mean_of_all_copies_eV": {"rev-vdW-DF2": 4.38, "r²SCAN+rVV10": 4.88, "optB88-vdW": 4.39, "RPBE": 6.22}, "in_rev-vdW-DF2": {"copies_by_their_bonds": {"C to 1 Mo; H to 1 Mo; Mo to 7 Mo": 2, "C to 1 Mo; Mo to 7 Mo": 2, "C to 1 Mo (×3); H to 1 Mo; Mo to 7 Mo": 1}, "bonds_to_the_slab_Å": {"C–Mo": "2.46 to 2.60", "H–Mo": "2.10 to 2.15", "Mo–Mo": "2.56 to 3.23"}, "to_the_nearest_other_copy_Å": "2.90 to 3.07", "mean_bader_charge_e": -0.26, "work_function_eV": 3.58, "largest_move_of_a_slab_atom_Å": 0.24, "structure_Å": "Mo 5.84 3.43 1.12; C 5.26 3.01 3.62; C 4.45 3.97 3.00; C 5.30 5.04 2.56; C 6.64 4.71 2.94; C 6.61 3.43 3.55; Mo -1.06 9.25 1.05; C -2.78 9.59 2.59; C -1.90 10.71 2.56; C -0.66 10.28 3.17; C -0.82 8.93 3.55; C -2.10 8.48 3.14; Mo -1.62 4.66 1.01; C -0.03 3.73 2.38; C -0.91 2.72 1.84; C -2.22 2.91 2.41; C -2.12 4.00 3.34; C -0.81 4.49 3.33; Mo 6.77 7.83 1.00; C 5.74 9.73 2.63; C 6.27 10.63 3.61; C 6.88 9.90 4.63; C 6.75 8.53 4.36; C 6.07 8.39 3.13; Mo 2.57 6.50 1.12; C 1.07 6.86 2.81; C 1.78 8.08 2.54; C 3.06 7.97 3.15; C 3.16 6.70 3.74; C 1.94 6.00 3.52"}}, {"copies": 7, "per_nm²": 5.8, "each_further_copy_eV": {"rev-vdW-DF2": 7.7, "r²SCAN+rVV10": 8.44, "optB88-vdW": 7.52, "RPBE": 9.76, "range": "2.24 eV, 27% of their mean size (0.92 eV without RPBE)", "signs": "agree"}, "mean_of_all_copies_eV": {"rev-vdW-DF2": 5.33, "r²SCAN+rVV10": 5.89, "optB88-vdW": 5.28, "RPBE": 7.23}, "in_rev-vdW-DF2": {"copies_by_their_bonds": {"Mo to 7 Mo": 4, "C to 1 Mo; Mo to 7 Mo": 2, "C to 1 Mo; H to 1 Mo; Mo to 7 Mo": 1}, "bonds_to_the_slab_Å": {"C–Mo": "2.32 to 2.57", "H–Mo": "2.06", "Mo–Mo": "2.57 to 3.20"}, "to_the_nearest_other_copy_Å": "2.67 to 3.10", "mean_bader_charge_e": -0.2, "work_function_eV": 4.49, "largest_move_of_a_slab_atom_Å": 0.26, "structure_Å": "Mo -1.57 4.86 1.10; C -0.20 5.60 2.97; C 0.14 4.33 2.39; C -0.89 3.39 2.75; C -1.84 4.09 3.51; C -1.42 5.44 3.64; Mo 6.81 7.73 1.06; C 8.20 7.53 4.71; C 7.91 7.32 3.36; C 6.48 7.26 3.22; C 5.93 7.35 4.54; C 6.98 7.50 5.43; Mo 3.36 10.59 1.03; C 4.66 9.95 2.87; C 3.89 8.86 2.40; C 2.51 9.16 2.57; C 2.45 10.37 3.33; C 3.75 10.87 3.49; Mo 5.83 3.45 1.03; C 6.96 4.21 2.95; C 7.31 2.87 2.59; C 6.16 2.05 2.79; C 5.11 2.88 3.23; C 5.60 4.21 3.33; Mo 2.56 6.26 1.08; C 2.74 7.12 4.55; C 2.92 6.22 3.40; C 2.78 4.89 3.98; C 2.49 4.99 5.32; C 2.47 6.38 5.67; Mo -0.88 9.21 1.04; C -0.13 8.59 4.44; C -0.84 8.66 3.21; C -1.74 9.79 3.29; C -1.52 10.40 4.54; C -0.54 9.66 5.24; Mo 1.64 1.82 1.14; C 0.97 2.50 4.46; C 1.55 1.55 3.50; C 1.37 0.26 4.18; C 0.69 0.43 5.35; C 0.44 1.84 5.53"}}], "denser_layers": "The search stopped once further copies bound over 3.5 eV more weakly than a lone one on PET-MAD. Beyond 4 in the cell further copies bind over 3.5 eV more weakly than a lone one in rev-vdW-DF2, so those rows are forced packings. A real layer may saturate well before that.", "whether_the_methods_agree_on_further_copies": {"margin_eV": 0.05, "on_each_member's_sign": {"agree": 6, "disagree": 0}, "on_each_pair's_order": {"agree": 13, "disagree": 2}}, "run_times": ["a search for a fragment's layers with the learned potential PET-MAD (161 atoms): 2,560 s on 16 vCPUs (Intel Xeon).", "anneals by molecular dynamics, and relaxations with a learned potential, and not DFT, 6 runs (95 to 161 atoms): 80 to 116 s each on one shared H100.", "relaxations with a learned potential, and not DFT, 6 runs (95 to 161 atoms): 2 to 5 s each on one shared H100.", "rev-vdW-DF2 relaxation of a slab in our DFT code, 24 runs (84 to 161 atoms): 71 to 1,765 s each on 16 vCPUs (AMD EPYC, Intel Xeon).", "rev-vdW-DF2 single point on a slab in our DFT code, with a search for lower electronic states, 8 runs (84 to 161 atoms): 34 to 1,493 s each on 16 vCPUs (AMD EPYC, Intel Xeon).", "r²SCAN+rVV10 single point on a slab in our DFT code, with a search for lower electronic states, 7 runs (84 to 161 atoms): 302 to 915 s each on 16 vCPUs (AMD EPYC, Intel Xeon).", "optB88-vdW single point on a slab in our DFT code, with a search for lower electronic states, 7 runs (84 to 161 atoms): 102 to 317 s each on 16 vCPUs (AMD EPYC, Intel Xeon).", "RPBE single point on a slab in our DFT code, with a search for lower electronic states, 7 runs (84 to 161 atoms): 67 to 276 s each on 16 vCPUs (AMD EPYC, Intel Xeon)."]}